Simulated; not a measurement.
{"formula": "Sc2ZrGaC", "space_group": "P4/mmm", "property": "optical response and colour of a metal", "method": {"name": "r²SCAN", "program": "dft", "known_error": "In our tests on 21 metals, its reflectance near 633 nm missed the measured one by 4 percentage points in the median, but by 19 to 28 in copper, TiN and AuAl₂, and in an earlier test by 38 in VN."}, "notes": ["The spectrum is that of independent particles, without local fields or spin–orbit coupling. The free electrons' damping isn't calculated, but taken as 0.1 eV. The transitions between bands are smeared by 0.1 eV, and their lifetimes, which would smooth peaks and dips, are left out.", "A reflectance is a flat surface's at normal incidence, and the colour is that of its mirror reflection in daylight. They and ε are means over polarisations. The film is free-standing and has that mean ε, and the sunlight is AM1.5G. The sphere is far smaller than the wavelength, and a value for a range is a mean over photon energy.", "The lowest plasmon is taken as the first energy at which ε₁ rises through zero with an ε₂ under 2, or under 5 if that zero is sharp. The strongest peak of energy loss can lie far higher."], "structure": {"cell": {"a": 4.441, "c": 4.524}, "sites": [["Sc", "2e", 0, 0.5, 0.5], ["Zr", "1a", 0, 0, 0], ["Ga", "1c", 0.5, 0.5, 0], ["C", "1b", 0, 0, 0.5]], "relaxed_in": "r²SCAN", "starting_structure": "a calculated one from the Alexandria database"}, "values": {"unscreened_plasma_energy_of_free_electrons_eV": 3.18, "least_unscreened_plasma_energy_over_polarisations_eV": 2.9, "polarisation_of_plasmon_and_onset": "along c", "lowest_plasmon_eV": 0.81, "interband_onset_eV": null, "width_of_clear_window_above_plasmon_eV": 0.23, "reflectance_percent": {"450 nm": 53, "550 nm": 51, "633 nm": 49, "650 nm": 49}, "permittivity_at_633_nm": {"ε1": 17, "ε2": 20}, "interband_ε2": {"0.5 eV": 0.98, "0.75 eV": 0.57, "1 eV": 1.6, "1.25 eV": 7.0, "1.5 eV": 14, "2 eV": 21, "3 eV": 23, "5 eV": 11}, "colour_CIELAB": {"L*": 77, "a*": 0, "b*": -3, "C*": 3}, "sunlight_absorbed_by_an_opaque_piece_percent": 53, "daylight_through_a_10_nm_film_percent": 18, "width_of_hyperbolic_range_eV": 0.05, "absorption_of_a_small_sphere_in_water_um2_per_um3": {"400 to 700 nm": 9.2, "700 to 1350 nm": 2.2}, "mean_interband_ε2_from_800_to_2500_nm": 4.6}, "ground_state": {"method": "r²SCAN", "program": "dft", "energy_above_hull_meV_per_atom": 41, "magnetic_order": "none"}, "notes_on_the_results": {"notes": ["The free electrons' plasma energy is 3.18 eV (2.9 across c and 3.7 along c). The plasmon is given for light polarised along c, where the crystal conducts best. With the transitions between bands, the lowest plasmon lies at 0.81 eV, where that polarisation's ε₁ rises through zero and ε₂, with the free electrons' part, is 2.6. With such a loss a zero counts only if its width is under a fifth of its energy, and this one's width is 0.09 eV, which depends on the assumed damping. By axis, the lowest plasmons are: 0.65 eV across c and 0.81 eV along c.", "Up to 8 eV, the mean ε₂ of the transitions between bands has local peaks of 24 at 2.5 eV and 11 at 5.0 eV. For light polarised along c, the ε₂ of the transitions between bands is already over 1 at 0.3 eV, the lowest energy that is looked at, so no onset is given. But it falls under 1 higher up. Counting only energies below 5 eV, it stays there longest from 0.32 eV, and that stretch ends at 1.03 eV. It stays under 1 from the plasmon up to 1.03 eV, which is a clear window of 0.23 eV.", "At 633 nm, depending on the polarisation, it reflects 49% across c and 51% along c, a contrast of 2 points.", "Between 0.5 and 5 eV, a small sphere of it in water absorbs with its most prominent peak at 0.76 eV, where its cross-section for each volume is 9.9 μm² per μm³ and ε is −3.0 + 3.1i for the polarisation that absorbs most. By 5 eV that cross-section has risen further, to 45. The sphere's plasmon needs ε₁ near −3.5 and a small ε₂.", "From 0.70 eV to 0.75 eV the crystal is hyperbolic: ε₁ is negative for one polarisation and positive for another, and in both larger in size than ε₂. The loss matters least at 0.73 eV, where ε is 5.0 + 3.0i across c and −5.1 + 3.4i along c. Its lower end is set by the positive ε₁, and just beyond it ε is 2.8 + 3.3i across c. Its upper end is set by the negative ε₁, and just beyond it ε is −3.0 + 3.1i along c."]}, "run_times": {"this_property": ["r²SCAN single point with independent-particle optics (5 atoms, 640 k-points, 320-point k-mesh for the optics, 69 bands, k·p interpolation between the k-points): 26 s on 4 vCPUs (AMD EPYC)."]}}